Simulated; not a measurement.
{"film": "amorphous Ga–Zn oxide (Ga:Zn = 1:1)", "defect": "an oxygen vacancy", "method": "Plane-wave PAW DFT in VASP 6.6.1, with the potentials In_d, Ga_d_GW, Zn, O and H, at 450 eV, in a periodic amorphous cell of about 72 metal atoms, made self-consistent at the one k-point (¼, ¼, ¼). Each run begins with a rough one in PBEsol, which in a charged cell gives a BRMIX warning, as it starts from neutral atoms. Every run is a single point at a structure that r²SCAN relaxed in our DFT code, in a cell that a learned potential had quenched. A defect's structure is a minimum from a search about one site. It needn't be the lowest there, nor its charge the stable one. The cell has one defect for about 100 O, and a uniform background cancels any charge. Its O are matched to the perfect film's by the least movement, which also names any vacant site, and a distance from the defect is from the nearest of that site and its H. The O K edge is the absorption of X-rays by one O's 1s electron, in the dipole approximation, as the mean of three polarisations. The cell is made self-consistent, without spin, with a whole 1s electron or half of one taken from that O and from the cell, in the meta-GGA r²SCAN or LAK. With that density held, the empty levels are found at four special k-points. A line's energy is its level, plus the cost in total energy of the whole hole in the same functional, plus one constant for each method, which puts crystalline ZnO's highest peak at 537.6 eV, the median of seven published spectra, which span 1.1 eV. Lines are Gaussians, 1 eV wide at half height, and there are no vibrations or excitations of a second electron. Everything is for 528 to 548 eV. The edge is where the cross-section first reaches 0.25 Mb, the mean energy is weighted by it, and a peak is a maximum that stands out by 3% of the highest. An initial-state shift is the depth of r²SCAN's 1s level with no hole, less the mean in the perfect cell. For that, the levels of the half of the atoms that lie furthest from the defect are aligned with the perfect cell's. The O is the hydroxyl's, or at a vacancy the one within 4 Å whose level the vacancy changes most, up or down. It's compared with the O at the same site of the perfect film. A film's spectrum would be the mean over all its O. The initial-state shifts aren't corrected for the charged defect's periodic images or background. In, Ga and Zn count as bonded to O within 2.65, 2.35 and 2.5 Å, and to H within 2.45, 2.2 and 2.25, and H to O within 1.3.", "film's_making": "The film is modelled by 8 cubic, periodic and stoichiometric cells of 162 atoms, with no surface and no hydrogen of their own. A learned potential cooled each from a melt, at 10 K/ps from 1,900 to 700 K, at no pressure. r²SCAN relaxed the cells to zero pressure, though a cube keeps a shear stress of about 1 GPa, and aged them: it put a vacancy (neutral, and +2) or a proton at each O, or a hydride beside each metal atom, relaxed, undid that and relaxed again, and kept any form that was over 0.04 eV lower with no O–O or metal–metal bond. A wider search can still find lower ones. A sputtered or ALD film isn't made so, and its structure may differ.", "known_errors": "At three sites in r²SCAN with a whole hole, a 3×3×3 mesh in place of the four k-points changed the cross-section by 1% on average, and moved the edge and peaks by at most 0.1 eV, though a faint peak can come or go. No larger cell was tried, and no second code has repeated a spectrum.", "lab_check": "Six measured peaks of crystalline β-Ga₂O₃, In₂O₃ and Mg(OH)₂ were compared with our nearest ones. On the scale that we had fixed beforehand, from the highest peaks of ZnO and MgO, r²SCAN's with a whole hole were 1.0 eV off on average, or 30% of the peaks' spacing, which misses our bar of 15%. That matched different peaks of MgO, so after seeing the spectra we set the scale here on ZnO alone. On it the miss is 0.5 eV (15%) with a whole hole in either functional, which is no fresh test. Half a hole does as well on the oxides, but gives no separate first peak in the hydroxide. The heights weren't checked, and we found no measured spectrum of a film like these or of a defect.", "series": "O K edges: oxygen vacancies in amorphous Ga–Zn oxide (Ga:Zn = 1:1)", "cell": {"name": "cell 8, site 98", "atoms_with_no_defect": "Ga36 Zn36 O90", "side_Å": 12.65, "film's_density_g/cm³": 5.17}, "charge": "+2", "metals_about_the_vacant_site_in_the_perfect_film": "Ga2Zn", "atoms_within_4_Å_of_the_defect_or_described_below,_by_their_numbers_in_this_cell,_xyz_in_Å": "the vacant site: 0.00 0.00 0.00; O 130: 0.24 1.35 0.75; Ga 27: 1.55 0.02 0.49; O 133: 0.53 -1.47 1.01; Ga 9: -1.00 1.58 -0.62; Zn 70: -1.41 -0.85 1.17; O 108: -2.31 0.50 0.08; O 148: 2.34 -0.07 -1.17; O 90: -0.27 1.38 -2.29; Zn 61: 1.11 0.13 -2.74; O 141: 2.78 0.83 1.54; O 93: -0.97 -2.64 -1.89; Zn 40: 0.29 2.19 2.59; O 75: -1.48 -0.89 3.13; O 156: -2.71 -2.29 0.68; Ga 29: 1.17 -2.58 2.35; O 128: -1.76 3.26 -0.75", "about_this_form": ["A wider search in r²SCAN has since found a lower form at this site and charge.", "The film doesn't go back once this defect is undone, so its changes include a lasting rearrangement."], "O": "atom 141", "is": "the most changed O within 4 Å", "neighbours_(and_how_many_O_each_metal_has)": "Ga at 1.81 Å (4 O), Ga at 1.81 Å (4 O), Zn at 2.07 Å (4 O)", "from_the_defect_Å": 3.29, "in_the_perfect_film": "Ga at 1.84 Å (4 O), Ga at 1.84 Å (4 O), Zn at 2.01 Å (4 O)", "moved_from_there_Å": 0.23, "initial-state_shift_in_r²SCAN_eV": -0.48, "of_which_the_change_from_the_perfect_film_eV": -0.65, "absorption_in_the_perfect_film": {"cross-section_in_Mb_at_every_0.5_eV_from_528_eV": {"r²SCAN, whole hole": "0.00 0.00 0.00 0.00 0.00 0.00 0.00 0.01 0.06 0.17 0.39 0.64 0.85 0.98 1.04 0.99 0.95 1.10 1.21 1.13 0.92 0.70 0.62 0.59 0.54 0.49 0.44 0.43 0.42 0.38 0.32 0.31 0.31 0.33 0.35 0.35 0.34 0.32 0.30 0.31 0.31", "r²SCAN, half a hole": "0.00 0.00 0.00 0.00 0.00 0.00 0.01 0.03 0.09 0.19 0.32 0.48 0.63 0.79 0.89 0.85 0.91 1.10 1.38 1.52 1.24 0.99 0.94 0.88 0.78 0.67 0.61 0.60 0.56 0.48 0.44 0.41 0.40 0.40 0.41 0.41 0.39 0.36 0.37 0.37 0.36", "LAK, whole hole": "0.00 0.00 0.00 0.00 0.00 0.00 0.00 0.02 0.08 0.21 0.44 0.66 0.85 0.95 1.00 0.94 0.91 1.08 1.18 1.08 0.87 0.67 0.60 0.57 0.52 0.46 0.42 0.41 0.41 0.37 0.32 0.30 0.30 0.33 0.35 0.34 0.34 0.31 0.30 0.30 0.30"}, "peaks_in_eV_(and_Mb)": {"r²SCAN, whole hole": "535.0 (1.04), 537.0 (1.21), 545.1 (0.35)", "r²SCAN, half a hole": "537.4 (1.53)", "LAK, whole hole": "535.0 (1.00), 537.0 (1.18), 545.1 (0.35)"}, "edge_eV": {"r²SCAN, whole hole": 532.7, "r²SCAN, half a hole": 532.75, "LAK, whole hole": 532.61}, "mean_energy_eV": {"r²SCAN, whole hole": 538.63, "r²SCAN, half a hole": 539.11, "LAK, whole hole": 538.59}}, "absorption_with_the_defect": {"cross-section_in_Mb_at_every_0.5_eV_from_528_eV": {"r²SCAN, whole hole": "0.00 0.00 0.00 0.00 0.00 0.00 0.01 0.03 0.09 0.21 0.38 0.57 0.70 0.76 0.79 0.84 1.00 1.17 1.18 1.07 0.89 0.77 0.71 0.68 0.64 0.58 0.52 0.46 0.38 0.33 0.31 0.35 0.39 0.38 0.37 0.40 0.42 0.43 0.41 0.36 0.33", "r²SCAN, half a hole": "0.00 0.00 0.00 0.00 0.00 0.01 0.02 0.06 0.12 0.20 0.32 0.46 0.58 0.65 0.65 0.66 0.86 1.16 1.29 1.25 1.10 0.99 0.97 0.95 0.90 0.84 0.76 0.64 0.51 0.42 0.43 0.46 0.45 0.43 0.45 0.48 0.50 0.50 0.47 0.42 0.40", "LAK, whole hole": "0.00 0.00 0.00 0.00 0.00 0.00 0.01 0.04 0.11 0.24 0.41 0.58 0.68 0.74 0.78 0.84 0.98 1.09 1.10 1.02 0.86 0.74 0.69 0.65 0.62 0.57 0.50 0.44 0.36 0.32 0.30 0.35 0.38 0.37 0.37 0.40 0.42 0.42 0.39 0.36 0.33"}, "peaks_in_eV_(and_Mb)": {"r²SCAN, whole hole": "536.7 (1.19), 546.4 (0.44)", "r²SCAN, half a hole": "537.1 (1.30), 546.3 (0.51)", "LAK, whole hole": "536.7 (1.11), 546.2 (0.42)"}, "edge_eV": {"r²SCAN, whole hole": 532.62, "r²SCAN, half a hole": 532.71, "LAK, whole hole": 532.52}, "mean_energy_eV": {"r²SCAN, whole hole": 539.01, "r²SCAN, half a hole": 539.46, "LAK, whole hole": 538.98}}, "change_from_the_perfect_film_eV": {"edge": {"r²SCAN, whole hole": -0.08, "r²SCAN, half a hole": -0.04, "LAK, whole hole": -0.08}, "mean energy": {"r²SCAN, whole hole": 0.38, "r²SCAN, half a hole": 0.36, "LAK, whole hole": 0.39}}, "run_times": ["r²SCAN ground state, with core levels and field gradients, in VASP, 2 runs (161 to 162 atoms): 551 to 626 s each on 16 vCPUs (AMD EPYC).", "r²SCAN single point with a core hole, and its absorption at that density, in VASP, 2 runs (161 to 162 atoms): 1,865 to 2,167 s each on 16 vCPUs (AMD EPYC).", "r²SCAN single point with half a core hole, and its absorption at that density, in VASP, 2 runs (161 to 162 atoms): 1,388 to 1,485 s each on 16 vCPUs (AMD EPYC, Intel Xeon).", "LAK single point with a core hole, and its absorption at that density, in VASP, 2 runs (161 to 162 atoms): 1,687 to 1,793 s each on 16 vCPUs (AMD EPYC).", "LAK ground state, with core levels and field gradients, in VASP, 2 runs (161 to 162 atoms): 419 to 1,017 s each on 16 vCPUs (AMD EPYC, Intel Xeon)."]}